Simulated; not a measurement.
{"formula": "Zr2Ti2In", "space_group": "I4/mmm", "property": "optical response and colour of a metal", "method": {"name": "r²SCAN", "program": "dft", "known_error": "In our tests on 21 metals, its reflectance near 633 nm missed the measured one by 4 percentage points in the median, but by 19 to 28 in copper, TiN and AuAl₂, and in an earlier test by 38 in VN."}, "notes": ["The spectrum is that of independent particles, without local fields or spin–orbit coupling. The free electrons' damping isn't calculated, but taken as 0.1 eV. The transitions between bands are smeared by 0.1 eV, and their lifetimes, which would smooth peaks and dips, are left out.", "A reflectance is a flat surface's at normal incidence, and the colour is that of its mirror reflection in daylight. They and ε are means over polarisations. The film is free-standing and has that mean ε, and the sunlight is AM1.5G. The sphere is far smaller than the wavelength, and a value for a range is a mean over photon energy. The dip is the lowest clear local minimum from 390 to 750 nm, and its place is only rough.", "The lowest plasmon is taken as the first energy at which ε₁ rises through zero with an ε₂ under 2, or under 5 if that zero is sharp. The strongest peak of energy loss can lie far higher. Over 8 eV ε₁ often grazes zero, so the plasmon can be many eV wide, and another zero could have counted. Its energy hasn't been tested against measurement."], "structure": {"cell": {"a": 3.049, "c": 22.048}, "sites": [["Zr", "4e", 0, 0, 0.3913], ["Ti", "4e", 0, 0, 0.2067], ["In", "2a", 0, 0, 0]], "relaxed_in": "r²SCAN", "starting_structure": "a calculated one from the Alexandria database"}, "values": {"unscreened_plasma_energy_of_free_electrons_eV": 3.81, "least_unscreened_plasma_energy_over_polarisations_eV": 3.3, "polarisation_of_plasmon_and_onset": "across c", "lowest_plasmon_eV": 15.89, "interband_onset_eV": null, "reflectance_percent": {"450 nm": 51, "550 nm": 57, "633 nm": 55, "650 nm": 56}, "permittivity_at_633_nm": {"ε1": -0.07, "ε2": 21}, "dip_in_reflectance": {"wavelength_nm": 400, "reflectance_percent": 50}, "interband_ε2": {"0.5 eV": 43, "0.75 eV": 32, "1 eV": 39, "1.25 eV": 41, "1.5 eV": 33, "2 eV": 21, "3 eV": 15, "5 eV": 7.4}, "plasmonic_quality_−ε1/ε2_at_633_nm": 0.0, "colour_CIELAB": {"L*": 79, "a*": -3, "b*": 4, "C*": 5}, "sunlight_absorbed_by_an_opaque_piece_percent": 41, "daylight_through_a_10_nm_film_percent": 21, "width_of_hyperbolic_range_eV": 0.0, "absorption_of_a_small_sphere_in_water_um2_per_um3": {"400 to 700 nm": 14, "700 to 1350 nm": 4.2}, "mean_interband_ε2_from_800_to_2500_nm": 37}, "ground_state": {"method": "r²SCAN", "program": "dft", "energy_above_hull_meV_per_atom": 87, "magnetic_order": "none"}, "notes_on_the_results": {"notes": ["The free electrons' plasma energy is 3.81 eV (4.0 across c and 3.3 along c). The plasmon is given for light polarised across c, where the crystal conducts best. That polarisation's ε₁ first rises through zero at 0.84 eV, but with an ε₂ of 36 that is too damped to count as a plasmon. The lowest zero that is sharp, or has little loss, is the plasmon at 15.89 eV.", "Up to 8 eV, the mean ε₂ of the transitions between bands has a local peak of 42 at 1.2 eV. For light polarised across c, the ε₂ of the transitions between bands is already over 1 at 0.3 eV, the lowest energy that is looked at, so no onset is given. A clear window, in which it stays under 1 just above the plasmon, is looked for only where the plasmon lies under 5 eV.", "At 633 nm, by axis, ε is −1.6 + 19i across c and 2.9 + 25i along c.", "The absorption of a small sphere of it in water has no strong, clear peak between 0.5 and 5 eV, but rises to 70 μm² per μm³ by 5 eV. The sphere's plasmon needs ε₁ near −3.5 and a small ε₂.", "From 1.67 eV to 2.01 eV, ε₁ is negative for one polarisation and positive for another, and that is the widest of several such stretches. But to count as hyperbolic it has to be larger in size than ε₂ in both, and no such range is 0.05 eV wide. Within that stretch it comes nearest at 1.84 eV, where ε is −4.9 + 21i across c and 5.3 + 22i along c."]}, "run_times": {"this_property": ["r²SCAN single point with independent-particle optics (5 atoms, 675 k-points, 82 bands, k·p interpolation between the k-points): 80 s on 4 vCPUs (Intel Xeon)."]}}